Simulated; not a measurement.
{"material": "amorphous Bi₆₇Si₂₀Al₁₃ oxide", "family": "optical oxide films and glasses", "design": {"base": "Bi", "second": "Si", "second_percent": 20, "third": "Al", "third_percent": 13, "fourth": null, "fourth_percent": 0}, "nominal_atomic_percent": {"Al": 5.0, "Bi": 25.77, "O": 61.54, "Si": 7.69}, "method": "One cell of this glass, which learned potentials quenched from the melt and DFT then relaxed. One cell's values scatter about the glass's. Springs kept the hot anions from pairing. So fast a quench leaves more disorder than a real glass has, and the composition may really crystallise or unmix. VASP then calculated the cells in r²SCAN+rVV10 at one k-point, without spin. A cell counts as relaxed if no force is over 0.15 eV/Å. A learned potential proposes how the ions follow a strain or a field, and directions in which it slides are pinned. That can leave one cell's modulus a fifth too high. The moduli are Voigt's averages, an upper bound. Neighbours are counted within 1.32 times the cation's usual distance to its three nearest anions, and their means are over the cations. The mean bond length averages each kind of bond's median. The formation energy is from the elements' crystals and molecules, whose runs had their own cutoff and k-meshes, with no correction. The electrons' responses are plain r²SCAN's. The spectrum is of independent electrons on a finer mesh, with the empty bands raised by HSE06's shift. Tauc's line is fitted where α is 30,000 to 200,000 per cm, and no gap is given where it ends well below the cells' lowest transitions. The index is at 633 nm, from ε∞ in a finite field, with that spectrum's dispersion.", "check_against_measurements": {"summary": "Against measurements on dense films and bulk glasses of oxides and oxynitrides, this method's mean error, and its root-mean-square error in a change, were: density 1% low and 5% (45 cases); Young's modulus 18% low and 21% (29 cases); index 1% high and 3% (34 cases); dielectric constant κ 3% low and 37% (76 cases); Tauc gap 13% low and 23% (31 cases, and 1 with no value). Over amorphous materials of all sorts, they were 1% high and 2% for 50 bond lengths, and 1% high and 13% for 53 coordination numbers. No formation energy or thermal conductivity was compared.", "properties": {"density": {"bar": "met", "least_change_taken_as_resolved": "12%"}, "Young's modulus": {"bar": "missed, with an error in a change of 21% (23% among films), against a bar of 11% and 64% for predicting no change", "least_change_taken_as_resolved": "26%"}, "refractive index": {"bar": "missed, with an error in a change of 4.1% among films, against a bar of 3.5% and 19% for predicting no change", "least_change_taken_as_resolved": "7%"}, "dielectric constant κ": {"bar": "missed, with an error in a change of 37% (45% among films), against a bar of 15% and 90% for predicting no change", "least_change_taken_as_resolved": "57%"}, "Tauc gap": {"bar": "missed, with an error in a change of 23%, against a bar of 9% and 39% for predicting no change", "least_change_taken_as_resolved": "26%"}, "mean bond length": {"bar": "missed, with an error in a change of 2.7% among films, against a bar of 2% and 22% for predicting no change", "least_change_taken_as_resolved": "4%"}, "mean coordination number": {"bar": "missed, with an error in a change of 13% (15% among films), against a bar of 10% and 69% for predicting no change", "least_change_taken_as_resolved": "17%"}}}, "atoms_in_the_cell": {"Al": 5, "Bi": 27, "O": 64, "Si": 8}, "density_g_per_cm3": 7.109, "youngs_modulus_gpa": 61.816, "mean_coordination": 4.775, "mean_bond_length_angstrom": 2.121, "formation_energy_ev_per_atom": -1.945, "bulk_modulus_gpa": 48.695, "shear_modulus_gpa": 23.989, "failures": [], "structure_from_the_learned_potential": {"cubic_cell_side_angstrom": 11.927, "positions_angstrom": {"Al": [[2.893, 1.274, 4.845], [9.673, 7.848, 0.223], [8.076, 0.736, 9.259], [9.81, 3.455, 1.143], [3.806, 2.486, 7.757]], "Bi": [[9.542, 11.277, 5.955], [6.466, 9.45, 8.413], [2.59, 10.718, 0.86], [5.175, 1.741, 11.192], [11.788, 1.06, 2.381], [7.084, 6.442, 11.178], [0.712, 0.846, 7.377], [2.929, 10.416, 9.427], [1.653, 1.816, 11.047], [10.481, 6.551, 9.017], [4.254, 4.648, 5.247], [1.432, 7.724, 11.393], [6.248, 4.217, 8.355], [10.955, 10.732, 9.705], [0.942, 4.612, 6.508], [3.943, 5.134, 0.454], [1.917, 7.247, 3.181], [10.519, 2.818, 9.878], [6.848, 3.803, 1.983], [7.933, 6.462, 5.911], [6.858, 8.525, 2.194], [3.7, 6.792, 8.614], [9.511, 3.051, 6.558], [3.614, 10.272, 5.71], [8.428, 0.365, 0.44], [6.008, 0.343, 3.324], [0.638, 8.625, 7.19]], "O": [[6.441, 8.509, 10.679], [5.652, 3.663, 0.202], [11.268, 9.281, 3.094], [6.558, 7.13, 3.972], [4.119, 0.003, 4.464], [9.235, 7.547, 10.482], [4.158, 9.765, 11.443], [4.543, 8.726, 8.369], [8.588, 9.518, 3.003], [0.171, 6.45, 7.163], [11.501, 10.52, 5.399], [10.199, 1.282, 5.657], [9.982, 1.883, 0.375], [4.571, 2.89, 9.549], [2.354, 1.74, 8.474], [0.829, 0.468, 0.616], [5.073, 9.228, 4.516], [6.468, 10.491, 0.646], [8.38, 4.307, 0.648], [3.195, 2.614, 5.941], [7.5, 0.132, 7.718], [4.282, 4.27, 7.458], [11.707, 1.063, 9.789], [5.72, 6.1, 9.187], [10.813, 8.581, 8.369], [6.82, 0.713, 5.263], [4.884, 2.114, 2.982], [4.726, 6.85, 5.867], [3.649, 4.302, 2.53], [11.148, 3.4, 7.872], [1.678, 9.184, 4.39], [5.423, 10.913, 6.911], [7.313, 1.707, 1.915], [11.016, 6.843, 0.655], [3.999, 7.159, 3.289], [10.028, 9.482, 0.73], [11.215, 4.071, 5.154], [5.329, 1.64, 7.328], [0.957, 11.376, 3.183], [10.117, 11.574, 2.348], [6.811, 4.766, 6.274], [10.339, 11.446, 7.836], [2.287, 5.521, 5.149], [9.843, 3.49, 2.915], [7.29, 1.474, 10.676], [1.565, 9.942, 11.078], [1.006, 10.867, 8.331], [9.034, 11.567, 10.226], [5.624, 6.352, 0.857], [8.947, 2.164, 8.654], [8.938, 5.865, 7.829], [11.426, 5.583, 2.949], [3.179, 2.343, 0.829], [9.15, 5.518, 4.473], [2.295, 2.016, 3.345], [2.034, 0.118, 5.846], [11.331, 4.201, 0.655], [5.976, 10.859, 9.894], [2.1, 8.549, 1.356], [2.981, 0.257, 10.912], [1.441, 5.896, 1.154], [8.16, 7.376, 1.007], [3.272, 6.828, 10.742], [1.92, 8.353, 8.869]], "Si": [[3.443, 2.687, 2.392], [11.781, 5.594, 1.326], [6.205, 0.435, 6.758], [9.994, 9.94, 2.288], [0.386, 10.132, 4.046], [5.051, 7.593, 4.466], [5.765, 9.908, 11.252], [10.391, 4.691, 3.86]]}}, "structure_relaxed_by_dft": {"cubic_cell_side_angstrom": 11.795, "positions_angstrom": {"Al": [[2.841, 1.191, 4.78], [9.619, 7.8, 0.186], [7.932, 0.721, 9.176], [9.7, 3.411, 1.132], [3.716, 2.429, 7.718]], "Bi": [[9.372, 11.16, 5.845], [6.482, 9.355, 8.337], [2.514, 10.697, 0.894], [5.088, 1.763, 11.225], [11.651, 1.103, 2.325], [7.088, 6.365, 11.045], [0.559, 0.78, 7.238], [2.947, 10.331, 9.315], [1.644, 1.864, 10.757], [10.426, 6.413, 8.895], [4.199, 4.545, 5.157], [1.49, 7.682, 11.239], [6.165, 4.104, 8.316], [10.827, 10.565, 9.618], [0.963, 4.499, 6.491], [3.917, 5.251, 0.644], [1.84, 7.144, 3.192], [10.337, 2.791, 9.806], [6.798, 3.779, 2.024], [7.745, 6.373, 5.933], [6.736, 8.333, 2.12], [3.719, 6.699, 8.452], [9.359, 3.068, 6.465], [3.593, 10.093, 5.655], [8.323, 0.294, 0.438], [5.994, 0.248, 3.236], [0.653, 8.577, 7.111]], "O": [[6.448, 8.498, 10.603], [5.581, 3.774, 0.234], [11.158, 9.13, 3.078], [6.505, 6.978, 3.883], [4.092, 11.759, 4.389], [9.125, 7.478, 10.33], [4.061, 9.619, 11.248], [4.526, 8.672, 8.269], [8.467, 9.405, 2.985], [0.169, 6.351, 7.122], [11.38, 10.417, 5.354], [10.079, 1.285, 5.534], [9.912, 1.83, 0.396], [4.45, 2.81, 9.512], [2.236, 1.704, 8.404], [0.845, 0.504, 0.563], [5.022, 9.099, 4.343], [6.26, 10.542, 0.657], [8.289, 4.269, 0.599], [3.128, 2.551, 5.865], [7.44, 0.113, 7.607], [4.181, 4.204, 7.433], [11.541, 1.02, 9.662], [5.777, 6.114, 8.948], [10.649, 8.466, 8.238], [6.769, 0.794, 5.18], [4.819, 1.959, 2.716], [4.734, 6.79, 5.824], [3.628, 4.214, 2.732], [11.032, 3.353, 7.804], [1.698, 9.096, 4.378], [5.438, 10.741, 6.754], [7.296, 1.686, 1.936], [10.988, 6.793, 0.531], [3.951, 6.951, 3.234], [9.942, 9.43, 0.716], [11.113, 4.037, 5.096], [5.235, 1.583, 7.281], [0.974, 11.236, 3.09], [10.007, 11.455, 2.423], [6.731, 4.577, 6.208], [10.215, 11.356, 7.735], [2.253, 5.498, 5.107], [9.676, 3.489, 2.9], [7.22, 1.48, 10.622], [1.494, 9.918, 10.961], [0.938, 10.685, 8.213], [8.854, 11.357, 10.103], [5.689, 6.446, 0.935], [8.769, 2.169, 8.551], [8.872, 5.639, 7.728], [11.245, 5.592, 2.896], [3.054, 2.579, 0.759], [9.04, 5.508, 4.498], [2.236, 1.922, 3.275], [2.018, 0.032, 5.799], [11.228, 4.14, 0.644], [5.875, 10.819, 9.756], [2.096, 8.49, 1.382], [3.048, 0.328, 10.819], [1.469, 5.818, 1.208], [8.184, 7.246, 1.018], [3.311, 6.614, 10.606], [1.93, 8.273, 8.838]], "Si": [[3.369, 2.653, 2.35], [11.669, 5.545, 1.295], [6.144, 0.429, 6.65], [9.878, 9.826, 2.3], [0.402, 10.025, 3.999], [5.002, 7.466, 4.379], [5.666, 9.865, 11.117], [10.255, 4.685, 3.839]]}}, "run_times": ["melt and quench on the learned potential PET-MAD-S 1.6 (with VASP's single points, to correct its pressure), 6 runs (96 to 104 atoms): 6,517 to 7,148 s each on 4 vCPUs (AMD EPYC).", "r²SCAN+rVV10 relaxation in VASP, 6 runs (96 to 104 atoms): 402 to 1,143 s each on 16 vCPUs (AMD EPYC, Intel Xeon).", "r²SCAN response to a field in VASP, with no result: 6,671 s on 16 vCPUs (AMD EPYC).", "r²SCAN+rVV10 elastic constants in VASP, 6 runs (96 to 104 atoms): 697 to 2,567 s each on 16 vCPUs (AMD EPYC, Intel Xeon).", "HSE06 levels in VASP, 4 runs (96 to 104 atoms): 224 to 254 s each on 16 vCPUs (AMD EPYC, Intel Xeon).", "r²SCAN optical spectrum in VASP, 4 runs (96 to 104 atoms): 528 to 827 s each on 16 vCPUs (AMD EPYC, Intel Xeon).", "r²SCAN response to a field in VASP, 3 runs (96 to 104 atoms): 3,865 to 5,788 s each on 16 vCPUs (AMD EPYC, Intel Xeon).", "a step, with no result, 3 runs: 3,657 to 4,752 s each on 16 vCPUs (AMD EPYC).", "r²SCAN+rVV10 force constants in VASP (99 atoms): 767 s on 16 vCPUs (AMD EPYC)."]}